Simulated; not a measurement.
{"formula": "Nb7S12", "space_group": "C2/m", "property": "relaxed structure and formation energy", "method": {"name": "r²SCAN+rVV10", "program": "dft", "known_error": "On layered crystals in our tests, it missed measured formation enthalpies by 0.08 eV per atom and volumes by 1.9% on average. Its competing phases and elements may have used any of our builds. Put on one zero, their energies agreed within 0.13 meV per atom in nine of ten, but about one magnetic run in fifty ended in another state."}, "notes": ["A learned potential took the relaxation's first steps, and DFT finished it. No distortion of lower symmetry was looked for, except any that an order of spins or orbitals brings, so the crystal may be unstable against one.", "The hull is built from a list of measured and predicted phases of these elements, in the same method. Most of those were relaxed by a learned potential and then loosely by DFT, which in a few left the potential's cell as it was.", "In our tests the cohesive energies of 22 transition metals missed by 0.4 eV per atom on average, and a compound carries its elements' errors in proportion.", "The states at the Fermi level are averaged over about 0.1 eV.", "A label such as Nb1 counts that element's sites, in the structure's order.", "The formation energy is relative to bcc Nb and orthorhombic S₈.", "Our list of phases has no other structure of this formula, so none was compared.", "r²SCAN+rVV10 can give a metal moments that are too large, or that the real one lacks, and can choose the wrong order."], "caution": "Some of these results are doubtful; see the notes after them.", "structure": {"cell": {"a": 5.77, "b": 9.993, "c": 12.564, "beta": 98.79}, "sites": [["Nb", "2a", 0, 0, 0], ["Nb", "4i", 0.0848, 0, 0.255], ["Nb", "8j", 0.0845, 0.3333, 0.2535], ["S", "4i", 0.2082, 0, 0.6215], ["S", "4i", 0.2923, 0, 0.8744], ["S", "8j", 0.209, 0.167, 0.1256], ["S", "8j", 0.2067, 0.3329, 0.6216]], "relaxed_in": "r²SCAN+rVV10", "before_relaxation": {"source": "a guess, made by putting other elements into another crystal's structure, and relaxing or resizing it with learned potentials", "space_group": "C2/m", "cell": {"a": 5.81, "b": 10.066, "c": 12.895, "beta": 98.65}, "sites": [["Nb", "2a", 0, 0, 0], ["Nb", "4i", 0.0816, 0, 0.2446], ["Nb", "8j", 0.0811, 0.3334, 0.2437], ["S", "4i", 0.2134, 0, 0.6349], ["S", "4i", 0.2945, 0, 0.8806], ["S", "8j", 0.2067, 0.1671, 0.1194], ["S", "8j", 0.2107, 0.3324, 0.6349]]}}, "values": {"formation_energy_eV_per_atom": -1.3, "energy_above_hull_meV_per_atom": 18, "cohesive_energy_eV_per_atom": 5.74, "band_gap_eV": 0.0, "states_at_fermi_level_per_eV_per_atom": 0.48, "unenhanced_sommerfeld_coefficient_mJ_per_K2_per_mol_of_atoms": 1.14, "density_g_per_cm3": 4.8, "volume_Å3_per_atom": 18.84, "magnetic_order": "antiferromagnetic", "kind_of_order_is_decided_in_this_method": false, "net_moment_μB_per_formula_unit": 0.0, "dimensions_of_bonding": 2, "is_polar": false, "nearest_neighbours_Å": {"Nb–S": 2.46}, "neighbours": {"Nb1": "6 S at 2.48 Å and 2 Nb at 3.17 Å [NbS₆ octahedron, angles 85 to 95°]", "Nb2": "6 S (3 at 2.46 and 3 at 2.51 Å) and 7 Nb (1 at 3.17 and 6 at 3.33 Å) [NbS₆ trigonal prism]", "Nb3": "6 S (3 at 2.47 and 3 at 2.49 Å) and 6 Nb at 3.33 Å [NbS₆ trigonal prism]", "S1 and S4": "3 Nb at 2.46 to 2.47 Å", "S2 and S3": "4 Nb at 2.48 to 2.51 Å"}, "lowest_mixture_of_other_formulas": [{"formula": "Nb3S5", "space_group": "P1", "share_of_atoms": 0.798, "formation_energy_eV_per_atom": -1.335, "structure_is_from": "the Materials Project"}, {"formula": "Nb25S48", "space_group": "Cm", "share_of_atoms": 0.202, "formation_energy_eV_per_atom": -1.252, "structure_is_from": "the Materials Project"}], "energy_above_that_mixture_meV_per_atom": 18}, "notes_on_the_results": {"notes": ["Through its 6 S, Nb1 shares faces with 2 Nb, and corners with 12 Nb (Nb–S–Nb 134°). Through its 6 S, Nb2 shares a face with 1 Nb, and edges with 6 Nb. Through its 6 S, Nb3 shares edges with 6 Nb, and corners with 3 Nb (Nb–S–Nb 134°).", "The strongest bonds, judged by their lengths, form layers, and the shortest contact between those is S–S at 3.58 Å.", "The magnetic order is undecided, since the lowest states are too close to rank with confidence."]}, "run_times": {"relaxation_and_ground_state": ["The learned potential PET-MAD, first guess at the structure, which DFT may not use (19 atoms): 11 s on 4 vCPUs (Intel Xeon).", "r²SCAN+rVV10 single point, 13 runs: from 7 s (19 atoms, 108 k-points, light settings) to 79 s (76 atoms, 32 k-points, spin-polarised, light settings) on 16 vCPUs (AMD EPYC), summing to 5.1 min.", "r²SCAN+rVV10 relaxation, 6 runs (spin-polarised): from 48 s (19 atoms, 252 k-points, 4 steps) to 2.4 min (38 atoms, 144 k-points, 4 steps) on 16 vCPUs (AMD EPYC), summing to 7.4 min.", "r²SCAN+rVV10 single point with band energies (38 atoms, 144 k-points, bands at 114 k-points, spin-polarised): 2.2 min on 16 vCPUs (AMD EPYC).", "Together these used 3.9 vCPU-hours."]}}